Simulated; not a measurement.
{"formula": "BaFeSn2F8", "space_group": "P-1", "property": "lattice thermal conductivity", "of": {"temperature_K": 300}, "method": {"name": "the phonons' Boltzmann equation with three-phonon, four-phonon and isotope scattering but none by spins, and wave-like tunnelling between branches, on forces from r²SCAN+U", "program": "The DFT code, phono3py 4.13 and FourPhonon 1.3, with our own scripts for the force constants", "known_error": "In our tests near 300 K, some in PBEsol, crystals that were too anharmonic for this method or had imaginary modes came out at 0.3 to 4 times the measured value."}, "notes": ["The crystal is taken as perfectly ordered, and any mixing of its elements on one kind of site, as in a solid solution, would usually lower the conductivity, and greatly if their masses differ widely.", "The forces are those of the ferromagnetic state that was calculated, at 0 K. Heat that the spins carry is left out, and so is their scattering of phonons. That scattering would lower the lattice's part, above all where the spins are disordered. In our test at 300 K, MnF₂, MnO and MnTe, and NiO and Fe₂O₃ with a U, came out at 0.7 to 1.4 times their measured conductivities, but Cr₂O₃ at 3.4 times.", "An element's sites are numbered in the order in which the structure lists them.", "Wavevectors q are in the reciprocal axes of the conventional cell.", "The values leave out spin–orbit coupling.", "The remaining notes are on the crystal's structure and ground state.", "In our tests on five chlorides and bromides, the gap in r²SCAN with a U was up to 1.5 eV too narrow. We have tested no fluoride, whose gap may be several eV too narrow.", "r²SCAN+U can choose the wrong magnetic order, or give one to a crystal that really has none."], "caution": "Some of these results are doubtful; see the notes after them.", "structure": {"cell": {"a": 4.797, "b": 5.232, "c": 7.884, "alpha": 90.58, "beta": 98.59, "gamma": 89.96}, "sites": [["Ba", "1a", 0, 0, 0], ["Fe", "1b", 0, 0, 0.5], ["Sn", "2i", 0.4357, 0.5241, 0.2642], ["F", "2i", 0.1882, 0.2357, 0.7153], ["F", "2i", 0.186, 0.1522, 0.3196], ["F", "2i", 0.3034, 0.6743, 0.5466], ["F", "2i", 0.435, 0.7513, 0.9097]], "relaxed_in": "r²SCAN+U (U = 2.5 eV on Fe)", "starting_structure": "a calculated one from the Alexandria database"}, "values": {"conductivity_W_per_m_K": null}, "ground_state": {"method": "r²SCAN+U", "program": "dft", "energy_above_hull_meV_per_atom": 80, "magnetic_order": "ferromagnetic", "kind_of_order_is_decided_in_this_method": false}, "notes_on_the_results": {"notes": ["The conductivity isn't settled, since at 300 K the calculated widths of its phonons are on average 13.2% of their frequencies, and we trust this perturbation theory only up to 8%. The fitted force constants give no imaginary phonon.", "The solution itself came to 0.93 W/(m K), as a mean over directions. That and the figures below may be far off, and count as no values. In our tests, crystals that were too anharmonic mostly came out at 0.4 to 0.9 times their measured conductivities, but CuI at 4 times. The force constants were fitted to the forces in 142 randomly displaced supercells, with Born charges found by perturbation theory with PBEsol+U, on the crystal as relaxed in that, with a U of 3.5 eV on Fe.", "By direction, the solution came to 0.91 W/(m K) along a, 0.96 along b and 0.94 along c, and its principal values are 0.77, 0.96 and 1.05. The lowest lies 37° from the normal to b and c.", "The heat capacity is 2.31 MJ/(m³ K). In displacements as large as classical thermal motion's, the cubic forces are 23% of the harmonic ones. The strongest bonds set that figure, which says little of a loosely held atom. Over all the modes, most of which carry little heat, the phonons' widths are on average 13.2% of their frequencies. Four-phonon collisions make 19% of the scattering of those that carry the heat.", "Half of the heat is carried by phonons below 42 cm⁻¹, and nine tenths below 316, in a spectrum that reaches 515. Half is carried by free paths of over 2.3 nm, in modes that hold 1.2% of the heat capacity. Half is carried by phonons that are faster than 1.9 km/s, and half by those that live longer than 1.4 ps. These medians follow whichever modes still carry the heat, so more scattering can raise them.", "By frequency, in steps of 50 cm⁻¹ from zero, the shares of the heat are 54, 17, 7, 5, 5, 2, 3, 3 and 3%, with 2% above 450. By branch, counted from the lowest at each wavevector, the first 6 carry 20, 22, 18, 3, 2 and 2%, and the other 30 together 33%.", "These are the 8 modes with the largest shares of the heat on this mesh of 693 wavevectors, each with its number of equivalent wavevectors, its frequency, speed and lifetime, and their joint share: branch 3 at q = (0, 0, 1/7), ×2, 27 cm⁻¹, 4.3 km/s, 10 ps, 4.0%; branch 2 at q = (0, 1/9, 0), ×2, 20 cm⁻¹, 3.1 km/s, 9.4 ps, 2.5%; branch 3 at q = (0, 1/9, 0), ×2, 23 cm⁻¹, 3.8 km/s, 5.9 ps, 2.4%; branch 2 at q = (1/11, 0, 0), ×2, 18 cm⁻¹, 3.0 km/s, 11 ps, 2.2%; branch 1 at q = (0, 0, 1/7), ×2, 11 cm⁻¹, 1.9 km/s, 23 ps, 1.8%; branch 2 at q = (1/11, 0, −1/7), ×2, 21 cm⁻¹, 2.7 km/s, 8.9 ps, 1.4%; branch 3 at q = (1/11, 0, 0), ×2, 20 cm⁻¹, 3.4 km/s, 4.8 ps, 1.3%; branch 3 at q = (0, 1/9, −1/7), ×2, 36 cm⁻¹, 4.0 km/s, 3.6 ps, 1.2%. The modes nearest Γ also stand for the longer waves that the mesh misses, so their shares, and those of the lowest frequencies, depend on the mesh. The four-phonon rates are sampled at random, so the lifetime and share of a mode that is scattered mostly that way can be far off.", "It would be 13% higher without four-phonon scattering, the same with one isotope of each element, and the same by relaxation times. Tunnelling between modes gives 50% of it, or 0.46 W/(m K), which is left out of the shares of the heat above. Our own correction for the longest sound waves, which phono3py's mesh samples poorly, gives 7% of the conductivity. In grains of 100 nm, whose walls scatter every phonon, it is 0.88 W/(m K), or 95% as much. That includes 0.46 W/(m K) of tunnelling, which was calculated again with the walls' scattering added to the modes' widths. Of the heat in those grains, tunnelling aside, half is carried below 50 cm⁻¹ and nine tenths below 339, and the lowest three branches carry 56%. With tunnelling, the conductivity within such a grain is 0.87 W/(m K) along a, 0.92 along b and 0.89 along c. Tunnelling isn't calculated again for the mean values without four-phonon scattering and with one isotope of each element, but is held at 0.46 W/(m K).", "By the fitted force constants, the lowest optical mode at Γ is 58 cm⁻¹, with 94% of its kinetic energy on F (45% on F2 and 20% on F1); and the lowest mode of the waves that double the cell, at q = (1/2, 1/2, 1/2), is 34 cm⁻¹, with 53% of its kinetic energy on Ba, 26% on Sn and 21% on F (12% on F4). Under 40 cm⁻¹ the fit can be off by tens of cm⁻¹, and can hide a weak instability. A mode can be low because its atoms are heavy, so these shares needn't show which atom is held most loosely.", "At 300 K its phonons are strongly damped. Heat then also shifts their frequencies, which is left out, and can change the value by a third or more.", "A separate calculation of its harmonic spectrum, by frozen waves, found no imaginary mode at its own wavevectors.", "The remaining notes are on the crystal's structure and ground state.", "The magnetic order is undecided, since the lowest states are too close to rank with confidence.", "The gap depends on the order: in r²SCAN+U and on the same k-points, another state, with opposed spins and no net moment, has a gap that is 0.07 eV wider."]}, "run_times": {"this_property": ["Drawing of randomly displaced supercells: 2 s on 4 vCPUs (AMD EPYC).", "r²SCAN+U single point, 134 runs (spin-polarised): from 14 s (48 atoms, 4 k-points) to 60 s (60 atoms, 2×2×2 k-mesh) on 16 vCPUs (AMD EPYC), summing to 66 min.", "r²SCAN+U single point, 12 runs (36 atoms, 6 k-points, spin-polarised): 39 to 54 s each on 4 vCPUs (AMD EPYC), summing to 9.5 min.", "PBEsol+U single point, 4 runs (12 atoms, spin-polarised): from 8 s (24 k-points, light settings) to 18 s (48 k-points) on 4 vCPUs (AMD EPYC), summing to 51 s.", "PBEsol+U single point (12 atoms, 192 k-points, spin-polarised): 15 s on 16 vCPUs (AMD EPYC).", "PBEsol+U search for the lowest filling of the orbitals, 2 runs (12 atoms, 12 k-points, spin-polarised, light settings): 8 s each on 4 vCPUs (AMD EPYC).", "PBEsol+U relaxation (12 atoms, 48 k-points, spin-polarised, 8 steps): 25 s on 16 vCPUs (AMD EPYC).", "PBEsol+U single point with band energies, 3 runs (12 atoms, 192 k-points, spin-polarised): from 17 s (bands at 15 k-points) to 30 s (bands at 187 k-points) on 16 vCPUs (AMD EPYC), summing to 67 s.", "PBEsol+U DFPT permittivity and Born charges with their ground state (12 atoms, 80 k-points, further k-points of its own for the field's response, spin-polarised): 1.7 min on 16 vCPUs (AMD EPYC).", "phono3py and FourPhonon, phonon Boltzmann transport with three-phonon scattering and randomly sampled four-phonon processes, after a fit of force constants to given forces (12 atoms, 693 three-phonon q-points): 6.5 min on 16 vCPUs (AMD EPYC).", "Together these used 21 vCPU-hours."]}}